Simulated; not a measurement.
{"formula": "YIr", "space_group": "Pnma", "property": "electric field gradients and quadrupole couplings", "method": {"name": "r²SCAN", "program": "dft", "known_error": "These runs use's own PAW data, which differ from the ground state's."}, "notes": ["The gradients are for atoms at rest. Vzz is the tensor's principal value of largest size. A coupling is the size of eQVzz/h, for the isotope's tabulated quadrupole moment Q (Stone, IAEA, INDC(NDS)-0833, 2021).", "Spin–orbit coupling is left out, which can move the gradients at and beside Ir. In our tests it moved some heavy elements' by next to nothing, and Bi's in Bi₂Se₃ by over half."], "caution": "Some of these results are doubtful; see the notes after them.", "values": {"sites": {"Y": {"Vzz_1e21_V_per_m2": -4.07, "asymmetry": 0.33}, "Ir": {"Vzz_1e21_V_per_m2": 16.7, "asymmetry": 0.2, "Vzz_axis": "at 84° to its shortest bond (to Ir)", "isotope": "191Ir", "quadrupole_coupling_size_MHz": 329, "highest_NQR_line_MHz": 165}}}, "structure": {"cell": {"a": 7.492, "b": 4.164, "c": 5.605}, "sites": [["Y", "4c", 0.1762, 0.25, 0.114], ["Ir", "4c", 0.0361, 0.25, 0.6272]], "relaxed_in": "r²SCAN", "starting_structure": "a calculated one from the Alexandria database"}, "ground_state": {"method": "r²SCAN", "program": "dft", "energy_above_hull_meV_per_atom": 74, "magnetic_order": "none"}, "notes_on_the_results": {"notes": ["By Löwdin's projections in the DFT code, Ir's d orbitals hold 8.19 electrons, and dxy + dx²−y² − (dxz + dyz)/2 − dz² is −0.12, with z along the axis of Vzz. These counts move charge from anions to cations, so they compare only between sites with like neighbours, and to about 0.03 electron. A positive imbalance makes Vzz more positive, but uneven p orbitals, which aren't counted, often outweigh it.", "The gradient at Ir is less sure than the known error says.", "At Y, a coarser mesh of k-points may change the gradient by up to a quarter, or by 0.04 × 10²¹ V/m² where it is small.", "The remaining notes are on the crystal's structure and ground state.", "Another structure of this formula, a measured one (COD 1523282) in space group Pm-3m, lies 74 meV per atom below the crystal."]}, "run_times": {"this_property": ["r²SCAN single point with electric field gradients (8 atoms, 2,288 k-points): 51 s on 4 vCPUs (Intel Xeon).", "r²SCAN single point with electric field gradients on a coarser k-mesh as a check (8 atoms, 1,056 k-points): 96 s on 4 vCPUs (Intel Xeon).", "r²SCAN single point (8 atoms, 480 k-points): 33 s on 4 vCPUs (Intel Xeon).", "Together these used 12 vCPU-minutes."]}}